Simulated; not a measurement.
{"material": "amorphous SiO₂/largely crystalline HfO₂ with an oxide layer of 50% Sr and 50% Ta", "family": "dipole layers between amorphous silica and largely crystalline hafnia", "design": {"dopant": "Ta", "codopant": "Sr", "share": 50}, "added_cations_1e14_per_cm2": {"Sr": 3.63, "Ta": 3.63}, "method": "Learned potentials made this structure. NEP89 quenched the two films, and PET-MAD relaxed them, and then, with every mass set to 25 u, melted the middle of the stack at 5000 K, held it at 3200 K for 4.5 ps, cooled it to 1400 K in 9 ps and then to 100 K, and relaxed it. r²SCAN at 500 eV (PAW, Γ point, dipole correction) then relaxed it for up to 12 steps, towards 0.12 eV/Å. Atoms tagged 0 stayed where the potentials put them, and those tagged 2 moved as one body. The undoped stacks' and crystalline oxides' values were calculated beforehand in the DFT code, with the same PAW files. A threshold shift is the vacuum step of a blank, which is the same stack with a layer of HfO₂, less this stack's.", "check_against_measurements": "This method missed its check: for six elements, differences between mean shifts were 0.32 V off, where 0.25 was allowed and predicting no change gives 0.44. That supports a large change's direction, and not its size. The other quantities are unchecked. Measured with Sr alone, in other stacks: the most negative of five caps of unknown dose (Kirsch et al., Applied Physics Letters, 2008), whose shifts were 0.25 to 0.6 V in size (Sivasubramani et al., VLSI Symposium 2007).", "limits": "There is no silicon channel, gate metal or fixed charge, and the layer was put at the interface by hand. The potentials have no explicit long-range electrostatics. PET-MAD's energies favour large dipoles more than r²SCAN's do, so it probably exaggerates differences between layers. The slab's free faces can set its gap. The melt's height is fixed by an assumed volume for each oxide, which the added thickness mostly repeats.", "note": "This is one small glass. Its step scatters from glass to glass by 0.6 to 1.2 V, depending on the layer, so only the mean of many is a prediction. A state's shares are as the DFT code divides it among the atoms, and another division would give other shares.", "zero_of_the_shifts": "The blank only adds HfO₂ to HfO₂, which should shift nothing, yet its vacuum step lies 0.26 ± 0.05 V from that of the stack with no layer, for an unknown cause. So the zero of these shifts is unsure by about that much, and those from the blank were mostly more negative than the measured ones.", "threshold_shift_of_all_cells_V": {"mean": -0.627, "standard_error": 0.074, "cells": 128, "mean_from_the_stack_with_no_layer": -0.362}, "r2SCAN": {"vacuum_step_hafnia_less_silica_eV": -2.067, "slab_gap_eV": 2.807, "highest_filled_state_shares": {"O": 0.95, "Si": 0.04, "Hf": 0.0, "Ta": 0.0, "Sr": 0.01}, "lowest_empty_state_shares": {"O": 0.4, "Si": 0.0, "Hf": 0.36, "Ta": 0.24, "Sr": 0.0}, "threshold_shift_V": 0.573, "largest_force_left_eV_per_angstrom": 0.095, "dopants": {"Sr": {"effective_coordination_number": 4.69, "oxygen_bond_angstrom": 2.536, "share_of_its_oxygens_on_Si": 0.56, "share_of_its_oxygens_on_Hf": 0.31}, "Ta": {"effective_coordination_number": 4.25, "oxygen_bond_angstrom": 1.898, "share_of_its_oxygens_on_Si": 0.06, "share_of_its_oxygens_on_Hf": 0.78}}, "Si_O_Si_bridges": 43, "oxygens_on_one_Si": 10, "O_O_bonds": 0}, "HSE06_on_that_structure": {"vacuum_step_hafnia_less_silica_eV": -2.255, "slab_gap_eV": 3.88}, "structure_from_the_learned_potentials": {"cell_angstrom": [10.5, 10.5, 30.0], "elements": "O Si Si O O Si Si O O Si O O Si O O O O O Si O O O O O O O O O Si O O Si O O O Si Si O O O Si O O O Si O O Si O O Si Si Si O Si O O O O Si O O Si Si Si O Si Si O O O O Hf Hf O Hf Hf O O O Hf Hf O O O O O O O O O O Hf O O O Hf Hf Hf O O O O O O Hf O Hf O O O O O O O O O Hf Hf Hf O O O Hf O O O Hf O O Hf Hf Hf O O Hf O O Hf O O Hf O Hf O O O O O O O O Ta O O Ta O Ta Sr O O Sr Ta O Sr Sr", "tags": "1000101111101001001100001010101011101111000010000101110001101010001001101211121122121222121222211212211122211212112222212111111212112122221111221111111111111111111111", "positions_angstrom": [[9.995, 0.023, 10.203], [2.773, 7.508, 6.328], [5.548, 6.995, 7.132], [3.584, 1.217, 8.073], [2.155, 2.871, 10.034], [3.217, 6.475, 8.838], [9.971, 5.424, 10.911], [1.26, 2.679, 12.537], [5.024, 4.966, 10.428], [3.967, 5.638, 11.442], [8.531, 2.455, 9.316], [2.497, 7.604, 7.927], [0.769, 3.112, 14.008], [8.548, 8.969, 6.17], [0.393, 4.509, 6.906], [0.996, 9.597, 14.517], [6.854, 7.806, 7.644], [10.115, 5.268, 9.269], [3.193, 1.646, 9.627], [4.762, 6.576, 12.416], [9.142, 8.653, 8.74], [6.147, 5.694, 6.37], [2.276, 0.732, 5.94], [8.913, 0.657, 7.707], [0.963, 4.97, 11.308], [10.33, 0.14, 5.563], [2.442, 9.1, 12.368], [8.212, 4.478, 7.614], [2.284, 8.765, 13.917], [4.796, 1.503, 5.79], [9.104, 4.102, 11.444], [2.027, 4.667, 6.86], [2.98, 6.453, 10.429], [7.575, 0.07, 15.005], [4.61, 2.268, 10.109], [0.05, 9.358, 9.16], [5.489, 3.578, 9.835], [2.58, 0.425, 10.449], [8.334, 9.44, 12.127], [4.059, 8.834, 10.25], [6.69, 4.342, 7.071], [7.545, 0.778, 5.446], [4.416, 7.71, 6.176], [2.776, 3.269, 6.45], [8.66, 0.083, 11.126], [5.593, 3.934, 8.213], [2.401, 5.958, 5.892], [9.656, 5.201, 7.722], [9.346, 6.672, 7.111], [8.567, 1.606, 11.816], [8.824, 0.057, 6.175], [1.9, 3.686, 11.423], [2.634, 9.303, 10.731], [1.227, 8.683, 10.074], [1.202, 10.078, 6.268], [2.55, 5.073, 8.348], [4.798, 6.534, 8.492], [9.372, 6.686, 11.635], [3.226, 4.347, 12.119], [6.364, 1.635, 6.204], [6.735, 3.268, 10.844], [6.475, 1.238, 7.786], [8.29, 2.898, 10.84], [3.366, 1.736, 6.557], [7.773, 1.135, 8.769], [0.888, 9.844, 7.858], [1.318, 5.936, 14.996], [8.456, 7.984, 7.436], [6.737, 3.186, 5.958], [2.086, 7.105, 14.124], [7.413, 0.146, 9.995], [1.851, 8.677, 5.674], [4.542, 3.821, 20.284], [4.571, 2.169, 24.128], [6.524, 4.457, 20.839], [1.114, 3.835, 20.383], [1.139, 8.936, 20.448], [2.82, 1.021, 24.552], [4.302, 2.769, 16.622], [7.48, 9.14, 18.139], [2.818, 10.087, 23.024], [6.323, 10.085, 23.023], [4.551, 4.432, 18.425], [4.571, 3.422, 22.546], [5.135, 7.612, 17.087], [6.323, 8.712, 24.493], [9.821, 8.711, 24.504], [8.082, 8.674, 22.541], [4.306, 10.043, 18.699], [2.818, 6.273, 24.553], [6.271, 10.137, 20.903], [4.571, 0.698, 22.737], [9.818, 4.832, 23.029], [8.07, 5.95, 22.733], [6.322, 1.02, 24.551], [2.775, 9.998, 20.956], [7.846, 9.183, 20.212], [4.57, 7.42, 24.125], [3.619, 9.319, 16.996], [1.062, 8.674, 22.541], [8.073, 3.424, 22.544], [9.736, 9.587, 20.874], [0.077, 2.108, 20.245], [3.22, 2.268, 19.993], [1.07, 0.701, 22.735], [2.817, 4.833, 23.031], [4.569, 5.947, 22.738], [1.004, 6.472, 17.864], [0.79, 2.166, 17.512], [6.322, 3.462, 24.499], [2.4, 0.308, 16.543], [8.073, 0.701, 22.732], [9.522, 0.437, 16.869], [8.317, 0.792, 19.28], [1.069, 3.423, 22.549], [2.816, 8.713, 24.492], [6.32, 6.272, 24.551], [8.073, 2.168, 24.126], [6.32, 4.834, 23.028], [7.662, 2.5, 20.562], [4.572, 8.672, 22.541], [5.802, 2.111, 20.034], [1.262, 7.193, 19.741], [2.482, 3.37, 16.962], [2.296, 7.905, 17.322], [9.938, 4.856, 20.863], [7.049, 2.321, 16.892], [8.072, 7.42, 24.124], [8.396, 3.478, 19.139], [9.816, 3.46, 24.502], [7.416, 0.344, 16.969], [0.717, 0.766, 15.686], [1.067, 7.421, 24.125], [2.84, 4.738, 20.942], [9.817, 6.268, 24.553], [9.821, 10.082, 23.026], [9.82, 1.017, 24.554], [1.068, 5.948, 22.737], [4.364, 0.567, 20.269], [9.544, 6.382, 18.391], [0.804, 10.132, 18.842], [8.338, 5.464, 19.598], [2.82, 3.462, 24.504], [1.07, 2.167, 24.131], [1.498, 4.526, 18.484], [5.605, 0.924, 13.345], [7.605, 7.363, 15.882], [1.844, 2.584, 15.152], [10.03, 2.174, 14.485], [6.954, 5.379, 17.913], [5.504, 10.258, 16.363], [6.032, 4.512, 15.377], [6.891, 7.318, 17.514], [0.2, 6.603, 15.917], [3.721, 9.087, 14.734], [10.238, 1.092, 18.696], [2.387, 5.195, 16.029], [5.871, 3.805, 17.029], [7.503, 2.385, 14.032], [6.266, 8.451, 13.598], [7.372, 7.279, 19.794], [6.145, 8.248, 11.066], [5.745, 10.001, 14.42], [0.64, 4.735, 14.113], [4.87, 6.592, 14.704], [9.002, 7.909, 13.759]]}, "structure_after_r2SCAN": {"cell_angstrom": [10.5, 10.5, 30.0], "elements": "O Si Si O O Si Si O O Si O O Si O O O O O Si O O O O O O O O O Si O O Si O O O Si Si O O O Si O O O Si O O Si O O Si Si Si O Si O O O O Si O O Si Si Si O Si Si O O O O Hf Hf O Hf Hf O O O Hf Hf O O O O O O O O O O Hf O O O Hf Hf Hf O O O O O O Hf O Hf O O O O O O O O O Hf Hf Hf O O O Hf O O O Hf O O Hf Hf Hf O O Hf O O Hf O O Hf O Hf O O O O O O O O Ta O O Ta O Ta Sr O O Sr Ta O Sr Sr", "tags": "1000101111101001001100001010101011101111000010000101110001101010001001101211121122121222121222211212211122211212112222212111111212112122221111221111111111111111111111", "positions_angstrom": [[10.0, 0.02, 10.206], [2.773, 7.508, 6.328], [5.548, 6.995, 7.132], [3.584, 1.217, 8.073], [2.124, 2.83, 10.013], [3.217, 6.475, 8.838], [9.973, 5.402, 10.906], [1.277, 2.602, 12.522], [5.04, 4.969, 10.44], [3.943, 5.607, 11.432], [8.539, 2.449, 9.316], [2.497, 7.604, 7.927], [0.794, 2.997, 14.004], [8.548, 8.969, 6.17], [0.393, 4.509, 6.906], [1.046, 9.474, 14.498], [6.854, 7.806, 7.644], [10.115, 5.268, 9.269], [3.189, 1.623, 9.624], [4.712, 6.554, 12.421], [9.142, 8.653, 8.74], [6.147, 5.694, 6.37], [2.276, 0.732, 5.94], [8.913, 0.657, 7.707], [0.946, 4.914, 11.325], [10.33, 0.14, 5.563], [2.482, 9.003, 12.349], [8.212, 4.478, 7.614], [2.327, 8.637, 13.888], [4.796, 1.503, 5.79], [9.073, 4.108, 11.439], [2.027, 4.667, 6.86], [2.951, 6.414, 10.426], [7.618, -0.086, 14.994], [4.588, 2.274, 10.116], [0.05, 9.358, 9.16], [5.477, 3.575, 9.83], [2.613, 0.387, 10.457], [8.326, 9.437, 12.126], [4.051, 8.773, 10.205], [6.69, 4.342, 7.071], [7.545, 0.778, 5.446], [4.416, 7.71, 6.176], [2.776, 3.269, 6.45], [8.658, 0.074, 11.118], [5.593, 3.934, 8.213], [2.401, 5.958, 5.892], [9.656, 5.201, 7.722], [9.346, 6.672, 7.111], [8.568, 1.6, 11.808], [8.824, 0.057, 6.175], [1.889, 3.632, 11.411], [2.64, 9.26, 10.713], [1.216, 8.668, 10.076], [1.202, 10.078, 6.268], [2.55, 5.073, 8.348], [4.798, 6.534, 8.492], [9.38, 6.675, 11.614], [3.222, 4.294, 12.093], [6.364, 1.635, 6.204], [6.723, 3.24, 10.832], [6.475, 1.238, 7.786], [8.28, 2.894, 10.832], [3.366, 1.736, 6.557], [7.773, 1.135, 8.769], [0.888, 9.844, 7.858], [1.348, 5.821, 14.99], [8.456, 7.984, 7.436], [6.737, 3.186, 5.958], [2.114, 6.983, 14.108], [7.414, 0.144, 9.992], [1.851, 8.677, 5.674], [4.566, 3.66, 20.266], [4.601, 1.986, 24.107], [6.551, 4.288, 20.825], [1.154, 3.65, 20.359], [1.165, 8.785, 20.426], [2.85, 0.838, 24.531], [4.34, 2.62, 16.571], [7.538, 8.969, 18.114], [2.848, 9.904, 23.004], [6.353, 9.902, 23.002], [4.555, 4.248, 18.4], [4.6, 3.239, 22.525], [5.184, 7.474, 17.068], [6.353, 8.529, 24.472], [9.851, 8.528, 24.483], [8.111, 8.491, 22.52], [4.33, 9.934, 18.665], [2.848, 6.09, 24.532], [6.296, 9.961, 20.878], [4.601, 0.515, 22.716], [9.848, 4.648, 23.008], [8.1, 5.767, 22.712], [6.352, 0.837, 24.53], [2.813, 9.826, 20.937], [7.877, 9.024, 20.183], [4.6, 7.237, 24.104], [3.644, 9.186, 16.969], [1.092, 8.491, 22.52], [8.103, 3.241, 22.523], [9.763, 9.431, 20.853], [0.068, 1.95, 20.228], [3.226, 2.114, 19.995], [1.1, 0.518, 22.715], [2.847, 4.65, 23.01], [4.599, 5.764, 22.717], [1.042, 6.323, 17.849], [0.836, 2.012, 17.511], [6.352, 3.279, 24.478], [2.45, 0.193, 16.517], [8.102, 0.518, 22.712], [9.564, 0.284, 16.848], [8.329, 0.632, 19.259], [1.099, 3.24, 22.528], [2.846, 8.53, 24.472], [6.35, 6.089, 24.531], [8.102, 1.985, 24.106], [6.35, 4.651, 23.007], [7.689, 2.34, 20.536], [4.601, 8.489, 22.52], [5.824, 1.949, 20.022], [1.236, 7.042, 19.728], [2.522, 3.226, 16.952], [2.341, 7.774, 17.345], [9.967, 4.674, 20.841], [7.08, 2.157, 16.866], [8.102, 7.237, 24.103], [8.405, 3.318, 19.108], [9.846, 3.277, 24.482], [7.452, 0.18, 16.956], [0.756, 0.629, 15.659], [1.097, 7.238, 24.105], [2.869, 4.574, 20.929], [9.847, 6.085, 24.532], [9.851, 9.899, 23.006], [9.85, 0.834, 24.533], [1.098, 5.765, 22.716], [4.392, 0.409, 20.257], [9.562, 6.211, 18.351], [0.847, 9.985, 18.828], [8.385, 5.304, 19.578], [2.85, 3.28, 24.483], [1.099, 1.984, 24.11], [1.525, 4.378, 18.475], [5.637, 0.781, 13.344], [7.641, 7.18, 15.864], [1.879, 2.468, 15.14], [10.067, 2.045, 14.481], [6.965, 5.216, 17.908], [5.554, 10.115, 16.355], [6.084, 4.353, 15.36], [6.937, 7.155, 17.499], [0.245, 6.504, 15.918], [3.76, 8.94, 14.72], [10.263, 0.933, 18.669], [2.41, 5.068, 16.031], [5.906, 3.64, 17.007], [7.518, 2.253, 14.025], [6.323, 8.306, 13.596], [7.416, 7.117, 19.778], [6.132, 8.212, 11.052], [5.789, 9.856, 14.41], [0.657, 4.616, 14.133], [4.929, 6.451, 14.692], [8.988, 7.844, 13.726]]}, "run_times": ["melt and quench of 2 cells with the learned potential PET-MAD, 64 runs (166 atoms): 3,141 to 6,192 s each on 4 vCPUs (AMD EPYC).", "r²SCAN relaxation, 128 runs (166 atoms): 117 to 1,399 s each on 16 vCPUs (AMD EPYC, Intel Xeon).", "HSE06 single point, 4 runs (166 atoms): 472 to 750 s each on 16 vCPUs (AMD EPYC, Intel Xeon)."]}